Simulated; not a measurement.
{"formula": "RhZn3", "space_group": "Pmmn", "property": "orbital make-up of the electronic states", "method": {"name": "r²SCAN, with Löwdin's projections of the states", "program": "our DFT code", "known_error": "In our tests on 61 crystals, our DFT code and VASP agreed within 0.05 eV on a centre and 1 point on a share nine times in ten, but another choice of orbitals often changes a share by 10 to 60% of itself, and typically moves a centre by 0.1 eV, or by 0.3 for an early metal's d and 0.7 for a metal's p."}, "notes": ["Our DFT code projects the states on free atoms' orbitals, made orthogonal by Löwdin's method, and our own script averages over energy, so counts and shares are approximate.", "A shell's centre is the mean energy of the middle 80% of its filled states, over all its element's atoms, and its marks are the means around their 10% and 90% points. Its count includes its share of the bonds, so a formally empty shell has one too.", "In our tests against measurement (in arXiv:1505.05245 and arXiv:2007.11150), r²SCAN put the d states of Zn and Cd 1.6 to 3.2 eV too high.", "Energies are from the Fermi level, and states are counted down to −12 eV, or −17 for Zn 3d. A shell may have gaps between its marks, so its centre is a mean and needn't be a level. Weight in a distant band can pull a mark far out, and the centre too.", "Densities of states are of both spins, and are converged to about 5%, except beside narrow peaks and in dips. Those at the Fermi level are averaged over about 0.1 eV, so beside a steep edge they take in its tail."], "caution": "Some of these results are doubtful; see the notes after them.", "values": {"filled_shells": {"Rh 4d": {"electrons_per_atom": 8.9, "centre_eV": -2.51, "lower_mark_eV": -5.1, "upper_mark_eV": -1.2}, "Zn 3d": {"electrons_per_atom": 10.0, "centre_eV": -7.63, "lower_mark_eV": -8.3, "upper_mark_eV": -7.0}}, "states_at_the_fermi_level_per_eV_per_atom": 0.36, "mean_states_per_eV_per_atom_in_ranges_from_the_fermi_level": {"−1.5 to 0 eV": 0.37, "−0.3 to 0 eV": 0.37, "0 to 0.3 eV": 0.36, "0 to 1.5 eV": 0.29}, "shares_at_the_fermi_level_percent": {"Rh 4d": 37, "Zn 3d": 2, "the rest": 61}, "states_at_the_fermi_level_per_eV_per_atom_of_its_element": {"Rh 4d": 0.54, "Zn 3d": 0.009}}, "structure": {"origin_choice": 2, "cell": {"a": 4.258, "b": 5.264, "c": 4.811}, "sites": [["Rh", "2a", 0.25, 0.25, 0.1625], ["Zn", "2b", 0.25, 0.75, 0.1468], ["Zn", "4e", 0.25, 0.0037, 0.6591]], "relaxed_in": "r²SCAN", "starting_structure": "a calculated one from the Open Quantum Materials Database"}, "ground_state": {"method": "r²SCAN", "program": "our DFT code", "energy_above_hull_meV_per_atom": 26, "magnetic_order": "none"}, "notes_on_the_results": {"notes": ["Within 1.5 eV of the Fermi level the density of states, per eV and atom and averaged over about 0.1 eV, is highest (0.83) at the lower end of that range. Within 1.5 eV of the Fermi level it is lowest (0.24) at the upper end of that range.", "The rest of the states lies in shells that aren't named, such as most elements' outer s, or in no orbital, as between the atoms. At the Fermi level it is so large that the named shells are a poor description. Most metals' empty p shells aren't projected on, so their neighbours' counts and shares take in part of that weight.", "The remaining notes are on the crystal's structure and ground state.", "The crystal lies 26 meV per atom above another structure of this formula, one from Alexandria in space group I4/mmm."]}, "run_times": {"this_property": ["Our DFT code, r²SCAN single point with density of states (8 atoms, 448 k-points, 2,912-point k-mesh for the density of states): 29 s on 16 vCPUs (Intel Xeon)."]}}